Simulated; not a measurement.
{"formula": "TlSrVO4", "space_group": "P2_12_12_1", "property": "elastic stiffness", "method": {"name": "r²SCAN, from the stresses under strains of about 1% with the atoms relaxed, at 0 K", "program": "dft", "known_error": "In our tests of r²SCAN on semiconductors and insulators without moments, the bulk modulus was typically 6% from the measured one (167 crystals), and the shear modulus 4%, mostly too high (57)."}, "notes": ["The constants are the independent ones, in Voigt's notation, with x along a and y in the plane of a and b.", "The first three moduli are a polycrystal's, as Hill's means of Reuss's and Voigt's bounds, and they give the sound speeds and the Debye temperature. The hydrostatic bulk modulus is a single crystal's, in the limit of zero pressure. The minimum conductivity is Cahill's estimate of what vibrations alone would carry in the same solid fully disordered, at high temperature, and isn't the crystal's.", "An elastically stable crystal can still have unstable vibrations.", "The values leave out spin–orbit coupling.", "The remaining notes are on the crystal's structure and ground state.", "In our tests on thirteen oxides of pentavalent V, the gap in r²SCAN was from 13% narrower than the measured one to 30% wider, and more often wider."], "values": {"bulk_modulus_GPa": 64.6, "shear_modulus_GPa": 32.0, "young_modulus_GPa": 82.3, "poisson_ratio": 0.29, "elastically_stable": true, "elastic_constants_GPa": {"C11": 109, "C12": 37.3, "C13": 46.5, "C22": 119, "C23": 37.1, "C33": 112, "C44": 31.8, "C55": 30.4, "C66": 26.3}, "density_g_per_cm3": 6.08, "hydrostatic_bulk_modulus_GPa": 64.6, "bulk_modulus_bounds_GPa": [64.6, 64.6], "shear_modulus_bounds_GPa": [31.6, 32.3], "universal_anisotropy_index": 0.1, "bulk_over_shear_modulus": 2.02, "young_moduli_along_x_y_z_GPa": [85.4, 101, 87.5], "linear_compressibilities_along_x_y_z_per_TPa": [5.22, 5.21, 5.06], "longitudinal_sound_speed_km_per_s": 4.2, "transverse_sound_speed_km_per_s": 2.29, "mean_sound_speed_km_per_s": 2.56, "debye_temperature_K": 303, "minimum_lattice_thermal_conductivity_W_per_m_K": 0.77}, "structure": {"cell": {"a": 5.863, "b": 7.572, "c": 10.01}, "sites": [["Tl", "4a", 0.0211, 0.0857, 0.422], ["Sr", "4a", 0.0234, 0.2508, 0.7949], ["V", "4a", 0.0155, 0.5319, 0.418], ["O", "4a", -0.001, 0.4486, 0.5776], ["O", "4a", 0.069, 0.7517, 0.4357], ["O", "4a", 0.238, 0.9923, 0.1643], ["O", "4a", 0.2459, 0.4504, 0.3329]], "relaxed_in": "r²SCAN", "starting_structure": "a measured one from the Crystallography Open Database"}, "ground_state": {"method": "r²SCAN", "program": "dft", "energy_above_hull_meV_per_atom": 0, "magnetic_order": "none"}, "run_times": {"this_property": ["r²SCAN relaxation in a fixed cell for the elastic constants, 7 runs (28 atoms, 54 k-points): from 74 s (3 steps) to 5.2 min (5 steps) on 4 vCPUs, summing to 20 min."]}}